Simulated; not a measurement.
{"formula": "Zn4Te3Se", "space_group": "P-43m", "property": "core-level binding energy in X-ray photoemission", "of": {"line": "Te 3d5/2"}, "method": {"name": "HSE06 without the valence electrons' spin–orbit coupling, with a core electron taken out of one atom in a supercell of 32 atoms, and the valence electrons relaxed (ΔSCF)", "program": "dft", "known_error": "In our tests without moments, this calculation in HSE06 put 15 measured lines of elements past Ti too low by 0.4 to 2.8 eV, so only differences between one element's crystals should be set against measurements."}, "notes": ["The hole leaves the supercell charged. The DFT code adds 0.29 eV for its periodic images, with the electrons' permittivity of 7.5 that it gives in r²SCAN.", "Counted from the valence band's top, an energy tells as much of that top as of the atom's charge, and a spectrum that is counted from the Fermi level would lie higher.", "If the valence band's top is mainly of the p states of Te, spin–orbit coupling would raise it, and the energy with it, by tenths of an eV.", "The energies are the calculation's own, with no measured line to set their scale. In the supercell, the DFT code's search for a lower state of the electrons was off. Satellites, vibrations and surfaces are left out.", "The remaining notes are on the crystal's structure and ground state.", "The gap in r²SCAN+rVV10 is typically 20 to 30% too narrow, by our tests.", "With spin–orbit coupling a gap in r²SCAN+rVV10 is usually too narrow, so it needn't be nearer the real one than the gap without."], "structure": {"cell": {"a": 5.974}, "sites": [["Zn", "4e", 0.2406, 0.2406, 0.2406], ["Te", "3c", 0, 0.5, 0.5], ["Se", "1a", 0, 0, 0]], "relaxed_in": "r²SCAN+rVV10", "starting_structure": "an ordered model of a disordered alloy, made by putting other elements into a structure from the Materials Project or the Crystallography Open Database and relaxing it with the learned potential PET-OMat"}, "values": {"binding_energy_from_the_valence_band_top_eV": 569.04, "counted_from": "the valence band's top"}, "ground_state": {"method": "r²SCAN+rVV10", "program": "dft", "energy_above_hull_meV_per_atom": 18, "magnetic_order": "none"}, "notes_on_the_results": {"notes": ["The same calculation in plain r²SCAN gives 572.02 eV. Part of that difference is the core's own, and alike in all of the element's crystals."]}, "run_times": {"this_property": ["HSE06 single point (8 atoms, 32 k-points): 13 s on 16 vCPUs (AMD EPYC).", "r²SCAN DFPT permittivity and Born charges with their ground state (8 atoms, 5×5×5 k-mesh, 5×5×5 k-mesh for the density and further k-points of its own for the field's response): 55 s on 4 vCPUs (AMD EPYC).", "pydefect, image-charge correction: 2 s on 4 vCPUs (AMD EPYC).", "HSE06 ΔSCF core-level binding energy from a ground state and a spin-polarised core-hole run (32 atoms, 2×2×2 k-mesh): 12 min on 16 vCPUs (AMD EPYC).", "r²SCAN+rVV10 single point (8 atoms, 32 k-points): 6 s on 4 vCPUs (AMD EPYC).", "r²SCAN single point (8 atoms, 32 k-points): 7 s on 4 vCPUs (AMD EPYC).", "r²SCAN ΔSCF core-level binding energy from a ground state and a spin-polarised core-hole run (32 atoms, 2×2×2 k-mesh): 30 s on 16 vCPUs (AMD EPYC).", "Together these used 3.6 vCPU-hours."]}}